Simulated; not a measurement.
{"formula": "Zn2(AsO4)(OH)", "space_group": "Pnnm", "property": "refractive index and optical absorption", "method": {"name": "r²SCAN by independent particles, moved to HSE06's gap, without excitons, local fields, phonons or spin–orbit coupling", "program": "dft", "known_error": "In our tests on 54 crystals with direct gaps over 1.2 eV, it missed the refractive index measured below the gap by 3% on average, while Abbe numbers were about a quarter too high, and absorption near the edge was often only half the measured."}, "notes": ["The remaining notes are on the crystal's structure and ground state.", "The gap in r²SCAN is typically 20 to 30% too narrow, by our tests."], "values": {"refractive_index_at_long_wavelengths": 1.72, "electronic_permittivity": 2.96, "refractive_index_at_589_nm": 1.74, "refractive_index_at_589_nm_by_polarisation": {"along a": 1.73, "along b": 1.76, "along c": 1.74}, "birefringence_at_long_wavelengths": 0.022, "birefringence_at_589_nm": 0.025, "abbe_number": 47, "onset_of_direct_absorption_at_1_per_μm_eV": 4.97, "onset_above_band_gap_eV": 0.8, "onset_of_direct_absorption_at_10_per_μm_eV": 5.85, "direct_absorption_at_589_nm_per_μm": 0, "efficiency_of_an_ideal_solar_cell_0.5_μm_thick_by_direct_absorption_percent": 0.0}, "measured": ["Measured: refractive index 1.742 (adamite, at 589 nm, biaxial crystal).", "Measured: refractive index 1.74 (adamite, at 589 nm, birefringent, single value).", "Measured: size of the birefringence 0.049 (adamite, at 589 nm)."], "structure": {"cell": {"a": 8.304, "b": 8.513, "c": 6.056}, "sites": [["Zn", "4e", 0, 0, 0.248], ["Zn", "4g", 0.1356, 0.3654, 0], ["H", "4g", 0.2147, 0.0853, 0], ["As", "4g", 0.2494, 0.7453, 0], ["O", "4g", 0.1047, 0.6059, 0], ["O", "4g", 0.1072, 0.1288, 0], ["O", "4g", 0.4268, 0.6462, 0], ["O", "8h", 0.229, 0.8636, 0.2236]], "relaxed_in": "r²SCAN", "starting_structure": "a measured one from the Crystallography Open Database"}, "ground_state": {"method": "r²SCAN", "program": "dft", "energy_above_hull_meV_per_atom": 0, "magnetic_order": "none"}, "notes_on_the_results": {"notes": ["Every transition is moved up by 1.40 eV, which makes the least direct gap 4.34 eV, as in HSE06. The band gap in HSE06 is 4.18 eV, and without phonons nothing is absorbed between the two.", "The transition across r²SCAN's least direct gap, at Γ, is forbidden or nearly so: its Kane energy 2|p|²/m is under 0.01 eV. The first transition at that point whose mean Kane energy is 1 eV or more lies 1.16 eV higher.", "Direct absorption that is under 1 per μm, but can still matter in a thick piece, begins at the least direct gap of 4.34 eV.", "Some polarisation reaches 1 per μm at 4.84 eV, and at 5.44 eV all of them do, a spread of 0.60 eV. By axis, it is first reached at 5.44 eV along a, 4.92 eV along b and 4.84 eV along c.", "The onsets share the error of HSE06's gap. In our tests on crystals other than halides to which it gave 4 to 6 eV, HSE06 missed 14 measured band gaps by 0.4 eV on average, nearly always too narrow, and 28 edges of absorption by as much, either way."]}, "run_times": {"this_property": ["HSE06 single point with band energies (36 atoms, 36 k-points, bands at 6 k-points): 48 s on 16 vCPUs (AMD EPYC).", "r²SCAN single point with independent-particle optics (36 atoms, 54 k-points, 237 bands, k·p interpolation between the k-points): 2.6 min on 4 vCPUs (AMD EPYC).", "r²SCAN single point with independent-particle optics (36 atoms, 54 k-points, 1 k-point for the optics, 54 empty bands): 23 s on 16 vCPUs (AMD EPYC).", "Together these used 29 vCPU-minutes."]}}